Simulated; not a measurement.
{"material": "amorphous SnO₂", "defect": "Ti in place of Sn", "method": "These results are calculated by density functional theory, in the hybrid HSE06 unless a key names another functional. The film is modelled by 6 periodic cells, with no surface, which were chosen from 8 for a low energy and a wide gap. First the learned potential PET-MAD-S 1.6 quenched them from the melt at about 60 K/ps, with springs to keep hot anions from pairing. r²SCAN then aged each by keeping whichever of over 100 local disturbances lowered it, and r²SCAN+rVV10 relaxed it to zero stress. Plain r²SCAN then relaxed its atoms once more. Each site is a random Sn atom of a cell. The film only relaxes about the defect, and isn't melted or annealed with it, so an impurity that was there during growth may be bonded otherwise. Our plane-wave PAW DFT code relaxed each charge at fixed volume and spin, first in r²SCAN (500 eV) from distorted starts and from the neighbouring charges' structures, and then in HSE06 (450 eV) from the best of those, at the k-point (¼, ¼, ¼), with Γ too for the band edges. Spin–orbit coupling and zero-point motion are left out. Charged cells have Kumagai and Oba's correction, and vertical levels that of Gake et al., both in our own code, with the film's dielectric constants from perturbation theory in r²SCAN, at Γ in one to three of its cells.", "known_error": "In our tests, mostly on vacancies, H and main-group guests in oxides and nitrides, a site's thermodynamic level in HSE06 moved by 0.05 eV in VASP at the same structures (root mean square), by 0.2 in a cell four times as large, and by 0.2 with 60% more starts, which moved a mean of six sites by 0.1. Most hardly moved, and a few by 1 eV or more. Those starts moved HSE06's vertical levels by 0.4 eV, and formation energies in both HSE06 and r²SCAN by 0.2, apart from two sites in Si₃N₄. Where we compared them, HSE06's gaps of such cells lay from about 1.5 eV under measured ones (SiO₂ and AlN) to about 1 over (Nb₂O₅), so whether a level near an edge is in a real film's gap isn't settled.", "check_against_measurements": "In HSE06, eleven vertical levels in amorphous oxides were 0.9 eV from measured absorption, photoemission and detrapping energies (root mean square), which misses our bar of 0.6, though an absorption also has the attraction that these leave out. The error in a change was 1.2 eV, against 2.1 for predicting none. HSE06's thermodynamic levels in two silicate glasses failed against redox potentials in melts: under 80% of pairs were in order, and changes were worse than predicting none. A melt compensates each charge and these cells don't, and the errors follow the defect's charge, by about 1 eV for each unit.", "definitions": "A level is the Fermi level at which two relaxed charges are equal in energy, whatever barrier lies between them. A vertical level keeps the atoms of its first charge, and has no attraction between electron and hole. Each method's edges are its own highest filled and lowest empty levels of the same cell with nothing added. They can be tail states, and they and the film's own traps can lie on the miscoordinated atoms that a fast quench leaves. U is the level at which a charge gains an electron less that at which it loses one. It is given only at sites where every carrier is on or beside the defect, and the spin on the Ti changes in both steps with no bond between anions made or broken, so its mean needn't be the difference of the mean levels. A carrier counts as spread if under about half of it lies in a sphere of 15 atoms' volume. So small a cell can't hold a shallow, hydrogen-like state. A state with no unpaired electron is spin-restricted. Each method has its own state of each charge, which is the lowest that it found, except that one with a spread carrier has to be 0.7 eV lower to count, and one with a carrier trapped elsewhere 0.5 eV. Charges that weren't tried can be lower, as the film itself can trap further carriers. A bond is any contact within 0.45 Å of the covalent radii's sum that no third atom bridges at over 80°. Formation energies have the Fermi level at the method's own valence edge, and exchange atoms with ω-Ti and grey Sn. They leave out what the glass itself gained, where undoing the defect shows a gain. If the Ti held all the change, its formal valence would be the charge plus 4. An atom's spin or share is that in its Voronoi cell.", "charges_tried": ["+1", "0", "−1", "−2"], "site": "1 of 6", "place_angstrom": [0.64, 7.77, 7.4], "bonds_of_the_Sn_that_was_there_in_r2scan": "O at 2.03, O at 2.08, O at 2.08, O at 2.13, O at 2.18, O at 2.39 Å", "the_host_cells_atoms_by_number_of_bonds_in_r2scan": {"O": {"2": 5, "3": 62, "4": 3}, "Sn": {"5": 4, "6": 29, "7": 2}}, "structure_before_relaxing_made_from_the_r2scan_host": {"lattice_angstrom": [[10.602, -0.053, 0.239], [-0.054, 11.12, -0.264], [0.242, -0.263, 10.924]], "positions_angstrom": {"O1": [1.65, 2.74, 5.68], "O2": [2.66, 5.49, 4.96], "O3": [7.41, 0.37, 5.89], "O4": [7.92, 1.94, 10.71], "O5": [7.89, 7.02, 9.37], "O6": [4.14, 10.23, 9.63], "O7": [2.91, 3.25, 3.35], "O8": [1.44, 6.96, 2.18], "O9": [3.65, 5.37, 1.95], "O10": [7.03, 9.07, 6.51], "O11": [3.47, 8.07, 3.47], "O12": [10.65, 2.33, 10.8], "O13": [3.92, 4.09, 7.29], "O14": [6.04, 5.16, 8.95], "O15": [4.78, 7.56, 8.81], "O16": [5.11, 10.48, 3.61], "O17": [9.92, 7.52, 5.98], "O18": [1.2, 3.6, 8.35], "O19": [5.1, 0.08, 7.73], "O20": [2.6, 2.43, 0.7], "O21": [1.76, 8.04, 5.67], "O22": [6.8, 9.24, 9.36], "O23": [4.66, 9.25, 1.39], "O24": [6.0, 4.23, 0.2], "O25": [6.29, 0.24, 0.86], "O26": [1.23, 9.69, 3.37], "O27": [10.28, 8.67, 0.26], "O28": [3.11, 0.75, 3.04], "O29": [4.24, 9.07, 6.22], "O30": [2.21, -0.26, 6.39], "O31": [0.73, 4.78, 10.64], "O32": [10.18, 0.69, 7.74], "O33": [8.98, 3.09, 8.54], "O34": [6.59, 1.6, 3.68], "O35": [6.72, 6.08, 1.84], "O36": [3.02, 1.63, 8.25], "O37": [5.17, 6.5, 6.67], "O38": [0.28, 1.32, 3.95], "O39": [4.67, 1.36, 5.63], "O40": [7.97, 6.03, 4.22], "O41": [9.54, 6.23, 1.57], "O42": [0.48, 0.4, 1.63], "O43": [7.64, 8.59, 0.93], "O44": [5.81, 3.66, 4.88], "O45": [5.17, 2.55, 1.91], "O46": [4.93, 7.05, 0.31], "O47": [6.6, 2.84, 7.31], "O48": [5.47, 1.95, 9.53], "O49": [8.61, 4.67, 10.46], "O50": [2.73, 6.84, 10.25], "O51": [7.82, 0.35, 8.64], "O52": [9.52, 8.58, 3.3], "O53": [3.47, 4.07, 9.98], "O54": [8.45, 3.22, 2.33], "O55": [2.49, 6.27, 7.48], "O56": [9.6, 10.63, 10.35], "O57": [7.67, 5.95, 6.82], "O58": [8.22, 11.07, 2.39], "O59": [10.66, 5.15, 7.08], "O60": [10.64, 6.65, 9.26], "O61": [1.75, 9.07, 8.59], "O62": [0.66, 3.79, 2.19], "O63": [6.53, 8.31, 3.24], "O64": [2.26, 9.52, 0.71], "O65": [1.62, 0.42, 9.66], "O66": [8.85, 3.56, 5.44], "O67": [9.93, 10.46, 5.32], "O68": [9.52, 8.97, 8.14], "O69": [0.2, 5.81, 4.02], "O70": [4.99, 6.31, 4.19], "Sn71": [1.95, 5.13, 3.09], "Sn72": [6.92, 5.88, 10.75], "Sn73": [9.34, 5.52, 5.63], "Sn74": [7.15, 1.9, 1.73], "Sn75": [8.64, 10.34, 6.86], "Sn76": [3.64, 7.3, 5.5], "Sn77": [6.51, 9.97, 2.09], "Sn78": [0.96, 10.14, 10.61], "Sn79": [3.13, 9.88, 2.65], "Sn80": [7.07, 3.28, 9.33], "Sn81": [10.19, 4.69, 9.04], "Sn82": [4.15, 3.81, 0.77], "Sn83": [4.93, 7.07, 2.36], "Sn84": [4.71, 2.22, 7.49], "Sn85": [6.59, 7.56, 7.84], "Sn86": [0.79, 0.98, 5.91], "Sn87": [2.92, 10.64, 7.94], "Sn88": [4.02, 8.39, 10.51], "Sn89": [3.98, 5.65, 8.75], "Sn90": [5.54, 10.44, 5.61], "Sn91": [6.33, 5.49, 5.34], "Sn92": [4.56, 2.13, 3.8], "Sn93": [0.55, 7.86, 4.03], "Sn94": [9.67, 4.19, 1.18], "Sn95": [8.71, 8.8, 10.06], "Sn96": [9.99, 10.62, 3.24], "Sn97": [6.08, -0.03, 9.67], "Sn98": [1.54, 1.96, 2.46], "Sn99": [2.0, 2.49, 9.81], "Sn100": [9.46, 1.25, 9.55], "Sn101": [8.16, 7.27, 2.6], "Sn102": [7.34, 2.36, 5.42], "Sn103": [0.69, 6.99, 0.25], "Sn104": [2.0, 4.42, 6.6], "Ti105": [0.64, 7.77, 7.4]}}, "gap_in_hse06_ev": 2.41, "gap_in_r2scan_ev": 1.31, "levels": [{"charges": "+1/0", "above_valence_edge_in_hse06_ev": 0.87, "below_conduction_edge_in_hse06_ev": 1.55, "above_valence_edge_in_r2scan_ev": 0.14, "notes_on_hse06": ["Here the spin changes on the atoms beside the Ti, and hardly on the Ti itself."]}, {"charges": "0/−1", "above_valence_edge_in_hse06_ev": null, "below_conduction_edge_in_hse06_ev": null, "notes_on_hse06": ["Here there is no value, as a carrier is spread over the cell at charge −1."]}, {"charges": "−1/−2", "above_valence_edge_in_hse06_ev": null, "below_conduction_edge_in_hse06_ev": null, "notes_on_hse06": ["Here there is no value, as a carrier is spread over the cell at charge −1 and −2."]}], "vertical_levels": [{"from_charge": "+1", "to_charge": "0", "above_valence_edge_in_hse06_ev": 2.35, "below_conduction_edge_in_hse06_ev": 0.06}, {"from_charge": "0", "to_charge": "+1", "above_valence_edge_in_hse06_ev": -0.2, "below_conduction_edge_in_hse06_ev": 2.62, "notes_on_hse06": ["Here it lies within the valence band."]}], "gained_by_the_glass_itself_in_hse06_ev": 0.04, "states_in_hse06": [{"charge": "+1", "unpaired_electrons": 1, "carriers": "on or beside the defect", "lowest_of_the_charges_tried_at_fermi_levels": "below 0.87 eV", "formation_energy_in_r2scan_ev": -4.34, "correction_included_in_hse06_ev": 0.05, "bonds_of_the_added_Ti": "O at 1.76, O at 1.85, O at 1.95, O at 2.00, O at 2.10 Å", "atoms_with_most_spin": [{"atom": "O17", "spin": 0.57, "from_the_added_atom_angstrom": 2.0, "bonds": "Ti at 2.00, Sn at 2.14, Sn at 2.24 Å"}, {"atom": "O21", "spin": 0.41, "from_the_added_atom_angstrom": 2.1, "bonds": "Sn at 2.07, Ti at 2.10, Sn at 2.18 Å"}], "other_minima": [{"uncorrected_energy_over_this_in_hse06_ev": 0.38, "unpaired_electrons": 1}, {"uncorrected_energy_over_this_in_hse06_ev": 0.48, "unpaired_electrons": 1}], "unpaired_electrons_tried_in_either_method": [1], "starts": {"HSE06": 4, "r²SCAN": 18}, "largest_force_ev_per_angstrom": 0.037, "relaxed_positions_of_atoms_that_moved_over_0.15_angstrom": {"O1": [1.83, 2.59, 5.78], "O17": [10.15, 7.57, 6.02], "O27": [10.31, 8.59, 0.06], "O29": [4.24, 8.92, 6.22], "O31": [0.66, 4.9, 10.52], "O37": [5.28, 6.35, 6.73], "O40": [8.03, 6.28, 4.26], "O44": [5.59, 3.64, 4.86], "O45": [5.02, 2.59, 1.91], "O55": [2.64, 6.21, 7.36], "O57": [7.79, 6.13, 6.83], "O58": [8.21, 11.03, 2.55], "O59": [10.6, 4.79, 6.88], "O60": [10.64, 6.65, 8.79], "O66": [8.17, 3.95, 5.34], "Sn74": [6.98, 2.12, 1.64], "Sn76": [3.65, 7.14, 5.6], "Sn89": [4.09, 5.59, 8.63], "Sn91": [6.48, 5.38, 5.34], "Sn93": [0.71, 7.89, 3.89], "Sn102": [7.09, 2.31, 5.38], "Ti105": [0.51, 8.02, 7.49]}}, {"charge": "0", "unpaired_electrons": 0, "lowest_of_the_charges_tried_at_fermi_levels": "above 0.87 eV", "formation_energy_in_r2scan_ev": -4.2, "bonds_of_the_added_Ti": "O at 1.76, O at 1.89, O at 1.98, O at 2.01, O at 2.08 Å", "unpaired_electrons_tried_in_either_method": [0], "starts": {"HSE06": 1, "r²SCAN": 9}, "largest_force_ev_per_angstrom": 0.018, "relaxed_positions_of_atoms_that_moved_over_0.15_angstrom": {"O1": [1.83, 2.59, 5.77], "O27": [10.31, 8.57, 0.04], "O29": [4.34, 8.93, 6.25], "O31": [0.64, 4.94, 10.51], "O37": [5.22, 6.34, 6.74], "O40": [7.99, 6.28, 4.27], "O44": [5.57, 3.63, 4.87], "O45": [5.0, 2.56, 1.9], "O55": [2.59, 6.16, 7.41], "O57": [7.71, 6.1, 6.86], "O58": [8.22, 11.02, 2.55], "O59": [10.57, 4.76, 6.87], "O60": [10.58, 6.64, 8.7], "O61": [1.67, 9.04, 8.42], "O66": [8.16, 3.97, 5.35], "Sn73": [9.35, 5.71, 5.65], "Sn74": [6.97, 2.13, 1.63], "Sn76": [3.64, 7.18, 5.59], "Sn89": [4.08, 5.57, 8.62], "Sn91": [6.46, 5.36, 5.35], "Sn102": [7.11, 2.31, 5.38], "Ti105": [0.51, 7.98, 7.37]}}, {"charge": "−1", "unpaired_electrons": 1, "carriers": "some spread over the cell", "bonds_of_the_added_Ti": "O at 1.76, O at 1.89, O at 1.99, O at 2.01, O at 2.07 Å", "atoms_with_most_spin": [{"atom": "Sn102", "spin": 0.03, "from_the_added_atom_angstrom": 7.2, "bonds": "O at 1.96, O at 2.02, O at 2.03, O at 2.06, O at 2.09 Å"}], "unpaired_electrons_tried_in_either_method": [1], "starts": {"HSE06": 3, "r²SCAN": 9}, "largest_force_ev_per_angstrom": 0.009, "relaxed_positions_of_atoms_that_moved_over_0.15_angstrom": {"O1": [1.84, 2.59, 5.76], "O27": [10.31, 8.57, 0.04], "O29": [4.31, 8.94, 6.26], "O31": [0.64, 4.94, 10.5], "O37": [5.23, 6.35, 6.73], "O40": [7.99, 6.29, 4.28], "O44": [5.58, 3.62, 4.88], "O55": [2.6, 6.17, 7.41], "O57": [7.72, 6.09, 6.87], "O59": [10.57, 4.76, 6.87], "O60": [10.58, 6.65, 8.7], "O61": [1.67, 9.04, 8.41], "O66": [8.18, 3.98, 5.33], "Sn73": [9.35, 5.71, 5.65], "Sn74": [7.0, 2.09, 1.65], "Sn76": [3.64, 7.18, 5.59], "Sn89": [4.07, 5.58, 8.63], "Sn91": [6.46, 5.37, 5.36], "Sn102": [7.14, 2.32, 5.38], "Ti105": [0.51, 7.98, 7.37]}}, {"charge": "−2", "unpaired_electrons": 0, "carriers": "some spread over the cell", "bonds_of_the_added_Ti": "O at 1.76, O at 1.88, O at 1.99, O at 2.00, O at 2.06 Å", "other_minima": [{"uncorrected_energy_over_this_in_hse06_ev": 0.58, "unpaired_electrons": 2}], "unpaired_electrons_tried_in_either_method": [0, 2], "starts": {"HSE06": 4, "r²SCAN": 14}, "largest_force_ev_per_angstrom": 0.011, "relaxed_positions_of_atoms_that_moved_over_0.15_angstrom": {"O1": [1.83, 2.6, 5.74], "O27": [10.31, 8.56, 0.03], "O31": [0.64, 4.95, 10.5], "O37": [5.23, 6.36, 6.72], "O40": [7.99, 6.31, 4.29], "O44": [5.6, 3.61, 4.9], "O55": [2.6, 6.17, 7.41], "O57": [7.73, 6.08, 6.87], "O59": [10.58, 4.76, 6.87], "O60": [10.58, 6.65, 8.69], "O61": [1.67, 9.03, 8.41], "O66": [8.2, 3.99, 5.33], "Sn73": [9.36, 5.72, 5.66], "Sn76": [3.64, 7.18, 5.6], "Sn91": [6.46, 5.36, 5.36], "Sn102": [7.19, 2.32, 5.39], "Ti105": [0.51, 7.98, 7.37]}}]}